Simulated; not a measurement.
{"formula": "Li4Er3TmS8", "space_group": "R-3m", "property": "refractive index and optical absorption", "method": {"name": "r²SCAN by independent particles, moved to HSE06's gap, without excitons, local fields, phonons or spin–orbit coupling", "program": "our DFT code", "known_error": "We have no test with 4f electrons held in the core, and in our tests on 54 other crystals with direct gaps over 1.2 eV, it missed the refractive index measured below the gap by 3% on average."}, "notes": ["The 4f electrons of Er and Tm are held in the core, so every transition from or to them is missing, and the real crystal can absorb light below these onsets.", "The onsets share the error of HSE06's gap. In our tests on six semiconductors with 4f electrons in the core, HSE06's gap was narrower than the measured one, mostly an edge of absorption, by 0.35 eV on average and by up to 0.6.", "The remaining notes are on the crystal's structure and ground state.", "Er and Tm are calculated as trivalent, with their 4f electrons held in the core, so those moments and levels are left out. Their PAW files are pslibrary's, regenerated with an added f projector that was set by agreement with VASP.", "Tm's empty 4f level may really lie below the conduction band, and narrow the gap.", "The gap in r²SCAN is usually too narrow, unless a real 4f level lies inside it."], "structure": {"cell": {"a": 7.72, "c": 18.463}, "sites": [["Li", "3a", 0, 0, 0], ["Li", "9e", 0.5, 0, 0], ["Er", "9d", 0.5, 0, 0.5], ["Tm", "3b", 0, 0, 0.5], ["S", "6c", 0, 0, 0.2493], ["S", "18h", 0.1661, 0.8339, 0.5825]], "relaxed_in": "r²SCAN", "starting_structure": "a calculated one from the Alexandria database"}, "values": {"refractive_index_at_long_wavelengths": 2.32, "electronic_permittivity": 5.38, "refractive_index_at_589_nm": 2.43, "refractive_index_at_589_nm_by_polarisation": {"across c": 2.47, "along c": 2.35}, "birefringence_at_long_wavelengths": 0.095, "birefringence_at_589_nm": 0.117, "abbe_number": 16, "onset_of_direct_absorption_at_1_per_μm_eV": 3.98, "onset_above_band_gap_eV": 1.05, "onset_of_direct_absorption_at_10_per_μm_eV": 4.03, "direct_absorption_at_589_nm_per_μm": 0, "efficiency_of_an_ideal_solar_cell_0.5_μm_thick_by_direct_absorption_percent": 0.0}, "ground_state": {"method": "r²SCAN", "program": "our DFT code", "energy_above_hull_meV_per_atom": 0, "magnetic_order_without_4f_moments": "none"}, "notes_on_the_results": {"notes": ["Every transition is moved up by 0.52 eV, which makes the least direct gap 2.94 eV, as in HSE06. That is also its band gap, to within 0.02 eV. The calculated cell is nearly 4 copies of a smaller one, whose bands it folds together, so the least direct gap here may be an indirect gap of that smaller cell.", "The transition across r²SCAN's least direct gap, at Γ in this cell's folded zone, is forbidden or nearly so: its Kane energy 2|p|²/m is under 0.01 eV. The first transition at that point whose mean Kane energy is 1 eV or more lies 1.08 eV higher.", "Direct absorption that is under 1 per μm, but can still matter in a thick piece, begins at the least direct gap of 2.94 eV.", "The polarisations' onsets lie close together: their spread, from where one reaches 1 per μm to where all do, is 0.02 eV.", "Up to 10 eV, the mean ε₂, smoothed by 0.1 eV, has peaks of 9.9 at 4.7 eV and 9.8 at 7.2 eV.", "Sunlight (AM1.5G) offers 2.3 mA/cm² above the band gap of 2.93 eV, of which a film 500 nm thick on a mirror, with no reflection at its front, absorbs 0.0. With only the radiative loss of a perfect absorber with that gap, a film's efficiency would be 0.0%."]}, "run_times": {"this_property": ["Our DFT code, HSE06 single point with band energies (16 atoms, 3×3×3 k-mesh, bands at 3 k-points): 78 s on 16 vCPUs (Intel Xeon).", "Our DFT code, r²SCAN single point with independent-particle optics (16 atoms, 4×4×4 k-mesh, 134 bands, k·p interpolation between the k-points): 90 s on 4 vCPUs (Intel Xeon).", "Our DFT code, r²SCAN single point with independent-particle optics (16 atoms, 4×4×4 k-mesh, 1 k-point for the optics, 46 empty bands): 16 s on 4 vCPUs (Intel Xeon).", "Together these used 28 vCPU-minutes."]}}